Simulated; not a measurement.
{"formula": "CrCoGe", "space_group": "P6_3/mmc", "property": "dilute substitutional solute", "of": {"solute": "P"}, "method": {"name": "r²SCAN supercell, relaxed in a fixed cell and corrected for its strain", "program": "dft", "known_error": "In pure non-magnetic metals, plain r²SCAN missed 22 measured heats of solution by 0.13 eV on average and up to 0.5, 32 changes of volume by 0.6 Å³ and up to 3.8, with transition metals' the worst, and 18 bindings with a vacancy by 0.07 eV and up to 0.2, and all three heats at saturation were 0.3 to 0.7 eV too high; no compound was checked; no magnet was checked in this functional."}, "notes": ["One atom of P took the place of one of Ge or Cr or Co in an antiferromagnetic supercell of 72 atoms that repeats every 9.7 Å, and the atoms were relaxed in the fixed cell. Each of three unlike sites was calculated.", "The remaining notes are on the crystal's structure and ground state.", "A real form can lie above another if it is made at high pressure or temperature. DFT can also misrank two forms, as r²SCAN puts rutile above anatase, and hcp Co above bcc.", "r²SCAN puts the magnetic metals Cr, Fe and Co too low in energy beside many of their compounds, so one that has been made can seem unstable, most of all where that element is among its competing phases.", "r²SCAN can give a metal moments that are too large, or that the real one lacks, and can choose the wrong order.", "r²SCAN's large moments on Cr made several metals' volumes over 5% too large in our tests."], "structure": {"cell": {"a": 4.096, "c": 5.154}, "sites": [["Cr", "2a", 0, 0, 0], ["Co", "2c", "1/3", "2/3", 0.25], ["Ge", "2d", "1/3", "2/3", 0.75]], "relaxed_in": "r²SCAN", "starting_structure": "a measured one from the Crystallography Open Database"}, "values": {"heat_of_solution_from_its_element_eV": null, "heat_of_solution_at_saturation_eV": null, "change_of_volume_Å3_per_solute_atom": null}, "ground_state": {"method": "r²SCAN", "program": "dft", "energy_above_hull_meV_per_atom": 41, "magnetic_order": "antiferromagnetic"}, "notes_on_the_results": {"notes": ["With the P on Ge, a check fails. The crystal itself has a lower form, into which the defect lets it relax. With the atom put back, the supercell of 72 atoms relaxes to 26 meV per atom under the crystal, or 1.88 eV in all. There Co has moved furthest, by 0.40 Å, and to within 0.1 Å the space group is P1. It changes the moments of atoms over 5.2 Å away by up to 1.1 μB, so the supercell has left the crystal's magnetic state. So the numbers below are only as calculated, and none counts as a value.", "Its heat of solution on Ge is −0.54 eV, counted from black P (space group Cmce; measured enthalpies usually start from red P or else from white P, which lies higher), so dissolving it gives off heat. That is for the growth of the host that favours the solute most, with a chemical potential, counted from the element at 0 K, of −0.11 eV for Ge, in equilibrium with elemental Cr and solid Co₂CrGe from the Materials Project. The heat would be 1.48 eV on Cr and 1.51 eV on Co, in the growth that favours each. So those differences needn't be site preferences. The P prefers the site of Ge to that of Cr by 2.07 eV where the host is grown poorest in Ge, the site of Ge to that of Cr by 1.91 eV where it is poorest in Cr, and the site of Ge to that of Cr by 1.93 eV where it is poorest in Co. At saturation the heat on Ge is 0.98 eV, with chemical potentials, counted from the elements at 0 K, of −1.41 eV for P and 0.00 eV for Ge, in equilibrium with solid CrCoP from the Materials Project. The higher the heat at saturation, the less dissolves.", "With the P on Ge, relaxing moves the nearest atoms: 5 Co by 0.12 to 0.60 Å inwards; 6 Cr by between 0.01 Å inwards and 0.09 Å outwards. The P ends 0.24 Å off the site, and as nearest neighbours has 5 Co at 2.21 to 2.27 Å and 6 Cr at 2.58 to 2.91 Å. By the cell's stress and the host's bulk modulus, each atom of P would shrink the crystal by 4.0 Å³, or 32% of a mean atom's volume. The solute is set against the supercell relaxed without it, which lies 1.88 eV under the undistorted crystal. The P itself has next to no moment. The cell has a net moment of 0.72 μB.", "With the P on Cr, a check fails. The crystal itself has a lower form, into which the defect lets it relax. With the atom put back, the supercell of 72 atoms relaxes to 16 meV per atom under the crystal, or 1.12 eV in all. There Co has moved furthest, by 0.34 Å, and to within 0.1 Å the space group is R-3. It changes the moments of atoms over 5.2 Å away by up to 1.0 μB, so the supercell has left the crystal's magnetic state. With the P on Co, a check fails. The crystal itself has a lower form, into which the defect lets it relax. With the atom put back, the supercell of 72 atoms relaxes to 32 meV per atom under the crystal, or 2.31 eV in all. There Co has moved furthest, by 0.42 Å, and to within 0.1 Å the space group is P2_1/c. It changes the moments of atoms over 5.2 Å away by up to 1.3 μB, so the supercell has left the crystal's magnetic state. That bears only on a much dearer site's figure.", "No site between the atoms was calculated. Each cell was relaxed again after the P had been pushed 0.3 Å off its place, so that no symmetry could hold it. That lowered the cell's energy by 0.32 eV for the lone P on Ge and 1.60 eV for the lone P on Co, and the results above are for those forms. A lower form may still have been missed. Zero-point motion and the entropy of vibrations are left out.", "The remaining notes are on the crystal's structure and ground state.", "The crystal lies 41 meV per atom above another structure of this formula, one built by analogy in space group Pnma."]}, "run_times": {"this_property": ["Choice of a supercell: 2 s on 16 vCPUs (AMD EPYC).", "r²SCAN single point, 13 runs (spin-polarised): from 28 s (6 atoms, 1,920 k-points) to 28 min (72 atoms, 160 k-points) on 16 vCPUs, summing to 1.9 h.", "r²SCAN relaxation in a fixed cell, 11 runs (72 atoms, 3×3×3 k-mesh, spin-polarised): from 1.9 min (7 steps) to 18 min (17 steps) on 16 vCPUs, summing to 2.0 h.", "Together these used 62 vCPU-hours.", "Its runs, timed or not, include those on the perfect crystal, but not any shared ones behind its elements' energies and its competing phases."]}}